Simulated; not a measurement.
{"formula": "BaLa3Ru", "space_group": "Amm2", "property": "orbital make-up of the electronic states", "method": {"name": "r²SCAN, with Löwdin's projections of the states", "program": "our DFT code", "known_error": "In our tests on 61 crystals, our DFT code and VASP agreed within 0.05 eV on a centre and 1 point on a share nine times in ten, but another choice of orbitals often changes a share by 10 to 60% of itself, and typically moves a centre by 0.1 eV, or by 0.3 for an early metal's d and 0.7 for a metal's p."}, "notes": ["Our DFT code projects the states on free atoms' orbitals, made orthogonal by Löwdin's method, and our own script averages over energy, so counts and shares are approximate.", "A shell's centre is the mean energy of the middle 80% of its filled states, over all its element's atoms, and its marks are the means around their 10% and 90% points. Its count includes its share of the bonds, so a formally empty shell has one too.", "Energies are from the Fermi level, and states are counted down to −12 eV, or −17 for Ba 5p and La 5d. A shell may have gaps between its marks, so its centre is a mean and needn't be a level. Weight in a distant band can pull a mark far out, and the centre too.", "Densities of states are of both spins, and are converged to about 5%, except beside narrow peaks and in dips. Those at the Fermi level are averaged over about 0.1 eV, so beside a steep edge they take in its tail.", "The rest of the states lies in shells that aren't named, such as most elements' outer s, or in no orbital, as between the atoms. Most metals' empty p shells aren't projected on, so their neighbours' counts and shares take in part of that weight.", "The empty d shell of Ba is projected on for the shares, and not for the counts.", "The d shells of Ba and La are wide enough to take in part of the neighbours' states, so their weight in the filled states and at the Fermi level can be too high.", "The f shell of La is empty in the free atom, so its count is mixed in from other states, and its weight in the filled states and at the Fermi level depends much on the projection.", "These states are calculated without spin–orbit coupling, which would split Ba 5p.", "The remaining notes are on the crystal's structure and ground state.", "r²SCAN can give a metal moments that are too large, or that the real one lacks, and can choose the wrong order."], "caution": "The crystal's structure or ground state is in some doubt; see the notes after the results.", "structure": {"cell": {"a": 4.253, "b": 8.381, "c": 21.943}, "sites": [["Ba", "2a", 0, 0, 0], ["Ba", "2a", 0, 0, 0.2287], ["La", "2a", 0, 0, 0.4719], ["La", "2a", 0, 0, 0.7348], ["La", "4e", 0.5, 0.2159, 0.6048], ["La", "4e", 0.5, 0.2273, 0.8599], ["Ru", "2a", 0, 0, 0.6056], ["Ru", "2a", 0, 0, 0.8494]], "relaxed_in": "r²SCAN", "starting_structure": "a calculated one from the Alexandria database"}, "values": {"filled_shells": {"Ba 5p": {"electrons_per_atom": 5.9, "centre_eV": -14.35, "lower_mark_eV": -14.6, "upper_mark_eV": -14.1}, "La 5d": {"electrons_per_atom": 2.2, "centre_eV": -1.43, "lower_mark_eV": -2.8, "upper_mark_eV": -0.3}, "La 4f": {"electrons_per_atom": 0.2, "centre_eV": -1.75, "lower_mark_eV": -2.7, "upper_mark_eV": -0.3}, "Ru 4d": {"electrons_per_atom": 7.4, "centre_eV": -2.38, "lower_mark_eV": -2.9, "upper_mark_eV": -1.6}}, "states_at_the_fermi_level_per_eV_per_atom": 0.78, "mean_states_per_eV_per_atom_in_ranges_from_the_fermi_level": {"−1.5 to 0 eV": 0.96, "−0.3 to 0 eV": 0.82, "0 to 0.3 eV": 1.1, "0 to 1.5 eV": 1.76}, "shares_at_the_fermi_level_percent": {"La 5d": 57, "Ba 5d": 21, "La 4f": 5, "Ru 4d": 4, "the rest": 13}, "states_at_the_fermi_level_per_eV_per_atom_of_its_element": {"Ba 5d": 0.81, "La 5d": 0.74, "La 4f": 0.066, "Ru 4d": 0.15}}, "ground_state": {"method": "r²SCAN", "program": "our DFT code", "energy_above_hull_meV_per_atom": 66, "magnetic_order": "ferromagnetic", "kind_of_order_is_decided_in_this_method": false}, "notes_on_the_results": {"notes": ["Within 1.5 eV of the Fermi level the density of states, per eV and atom and averaged over about 0.1 eV, is highest (2.74) at +1.40 eV. Within 1.5 eV of the Fermi level it is lowest (0.74) at −0.05 eV.", "The remaining notes are on the crystal's structure and ground state.", "The magnetic order is undecided, since a rougher run with opposed spins, which are slight within the atomic spheres, ended near or below parallel spins and wasn't followed up."]}, "run_times": {"this_property": ["Our DFT code, r²SCAN single point with density of states, 2 runs (10 atoms, 200 k-points, 1,296-point k-mesh for the density of states, spin-polarised): 5.6 to 9.3 min each on 16 vCPUs (Intel Xeon).", "Of these, the runs added for the analysis of the shells (methods run: r²SCAN) used 90 vCPU-minutes.", "Of these, the runs added for the analysis of the Fermi level (methods run: r²SCAN) used 2.5 vCPU-hours.", "A calculation may also rest on runs that weren't added for it."]}}